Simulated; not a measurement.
{"formula": "TiMn3", "space_group": "C2/m", "property": "magnetic ground state among collinear orders", "method": {"name": "r²SCAN", "program": "dft", "known_error": "On metals of V to Ni other than oxides and halides in our tests, it told rightly whether a magnet has a net moment or is an antiferromagnet in 82 of 96, made strong magnets' net moments 14% too large on average, and gave moments to 13 of 22 that have no magnetic order. Its competing phases and elements may have used any of our builds. Put on one zero, their energies agreed within 0.13 meV per atom in nine of ten, but about one magnetic run in fifty ended in another state."}, "notes": ["The moments are spins alone, and a site's is that within a sphere whose radius is about 0.4 of its atom's shortest bond.", "A label such as Ti2 counts that element's sites, in the structure's order.", "Plain r²SCAN's moments in the antiferromagnetic metals that we tested were about right where the measured ones are large, but 1 to 2 μB too high where those are about 2 μB or less. Plain r²SCAN also gives moments, small or large, to many metals that have no magnetic order.", "r²SCAN's large moments on Mn made several metals' volumes over 5% too large in our tests."], "caution": "Some of these results are doubtful; see the notes after them.", "structure": {"cell": {"a": 8.558, "b": 5.022, "c": 8.53, "beta": 110.91}, "sites": [["Ti", "2a", 0, 0, 0], ["Ti", "4i", 0.1275, 0, 0.4218], ["Mn", "2d", 0, 0.5, 0.5], ["Mn", "4i", 0.3333, 0, 0.0101], ["Mn", "4i", 0.409, 0, 0.7355], ["Mn", "8j", 0.1752, 0.2472, 0.7434]], "relaxed_in": "r²SCAN", "starting_structure": "a calculated one from the Alexandria database"}, "values": {"magnetic_order": "antiferromagnetic", "kind_of_order_is_decided_in_this_method": true, "net_moment_μB_per_formula_unit": 0.0, "site_moments_μB": {"Ti2": [0.51, -0.51], "Mn1": [2.58, -2.58], "Mn2": [3.2, -3.2], "Mn4": [2.77, -2.77], "Mn3": [2.95, -2.95]}, "list_of_orders": [{"order": "the ground state's order (spins opposed in 2/3 of the Mn–Mn pairs at 2.41 Å, all at 2.43 Å, all at 2.48 Å and 2/3 of the Mn–Ti pairs at 2.81 Å)", "energy_meV_per_magnetic_atom": -248}, {"order": "spins opposed in none of the Mn–Mn pairs at 2.41 Å, all at 2.43 Å, all at 2.48 Å and all of the Mn–Ti pairs at 2.81 Å (0.4 to 0.8 μB on Ti)", "energy_meV_per_magnetic_atom": -212}, {"order": "spins opposed in 2/3 of the Mn–Mn pairs at 2.41 Å, 1/3 at 2.43 Å, 2/3 at 2.48 Å and 2/3 of the Mn–Ti pairs at 2.81 Å (0.7 μB on Ti)", "energy_meV_per_magnetic_atom": -184}, {"order": "Mn opposed to Ti (spins opposed in none of the Mn–Mn pairs at 2.41 Å, none at 2.43 Å, none at 2.48 Å and all of the Mn–Ti pairs at 2.81 Å) (1.3 μB on Ti)", "energy_meV_per_magnetic_atom": 0}]}, "ground_state": {"method": "r²SCAN", "program": "dft", "energy_above_hull_meV_per_atom": 131}, "notes_on_the_results": {"notes": ["By their coarse meshes of k-points, the list's energies can be several meV off.", "The crystal's relaxation began in space group R-3m with 12 atoms in the primitive cell, and didn't keep that symmetry.", "Another structure of this formula, one built by analogy in space group P6_3/mmc, lies 100 meV per atom below the crystal.", "Spins are opposed in all of the Mn3–Mn4 pairs at 2.38 Å and in all of the Mn1–Mn3 pairs at 2.40 Å.", "This is the lowest state found from 68 collinear starts. The list's distances and energies, per Mn, are from rougher runs with fewer k-points, on one structure close to the final one. With the two compared states relaxed and with the full k-points, this state lies 34 meV per Mn below the state that parallel spins led to. Some spins of a parallel start turned over by themselves, so there is no relaxed parallel state to compare with. The list leaves out further states, from −182 up."]}}